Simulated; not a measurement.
{"material": "amorphous SiO₂/largely crystalline HfO₂ with an oxide layer of 75% Sc and 25% In", "family": "dipole layers between amorphous silica and largely crystalline hafnia", "design": {"dopant": "Sc", "codopant": "In", "share": 25}, "added_cations_1e14_per_cm2": {"In": 1.81, "Sc": 5.44}, "method": "Learned potentials made this structure. NEP89 quenched the two films, and PET-MAD relaxed them, and then, with every mass set to 25 u, melted the middle of the stack at 5000 K, held it at 3200 K for 4.5 ps, cooled it to 1400 K in 9 ps and then to 100 K, and relaxed it. r²SCAN at 500 eV (PAW, Γ point, dipole correction) then relaxed it for up to 12 steps, towards 0.12 eV/Å. Atoms tagged 0 stayed where the potentials put them, and those tagged 2 moved as one body. The undoped stacks' and crystalline oxides' values were calculated beforehand in the DFT code, with the same PAW files. A threshold shift is the vacuum step of a blank, which is the same stack with a layer of HfO₂, less this stack's.", "check_against_measurements": "This method missed its check: for six elements, differences between mean shifts were 0.32 V off, where 0.25 was allowed and predicting no change gives 0.44. That supports a large change's direction, and not its size. The other quantities are unchecked. No measured shift was compared for In. Measured with Sc alone, in other stacks: −0.05 V for a whole film of its oxide, with fixed charge taken out (Adachi et al., ECS Transactions 11(4), 157, 2007).", "limits": "There is no silicon channel, gate metal or fixed charge, and the layer was put at the interface by hand. The potentials have no explicit long-range electrostatics. PET-MAD's energies favour large dipoles more than r²SCAN's do, so it probably exaggerates differences between layers. The slab's free faces can set its gap. The melt's height is fixed by an assumed volume for each oxide, which the added thickness mostly repeats.", "note": "This is one small glass. Its step scatters from glass to glass by 0.6 to 1.2 V, depending on the layer, so only the mean of many is a prediction. A state's shares are as the DFT code divides it among the atoms, and another division would give other shares.", "zero_of_the_shifts": "The blank only adds HfO₂ to HfO₂, which should shift nothing, yet its vacuum step lies 0.26 ± 0.05 V from that of the stack with no layer, for an unknown cause. So the zero of these shifts is unsure by about that much, and those from the blank were mostly more negative than the measured ones. This layer's mean shift is negative from the blank and positive from the stack with no layer, so the calculation doesn't show which way it moves a threshold.", "threshold_shift_of_all_cells_V": {"mean": -0.006, "standard_error": 0.071, "cells": 124, "mean_from_the_stack_with_no_layer": 0.261}, "r2SCAN": {"vacuum_step_hafnia_less_silica_eV": -1.532, "slab_gap_eV": 4.346, "highest_filled_state_shares": {"O": 0.94, "Si": 0.0, "Hf": 0.04, "Sc": 0.01, "In": 0.0}, "lowest_empty_state_shares": {"O": 0.53, "Si": 0.07, "Hf": 0.01, "Sc": 0.1, "In": 0.29}, "threshold_shift_V": 0.104, "largest_force_left_eV_per_angstrom": 0.106, "dopants": {"In": {"effective_coordination_number": 4.34, "oxygen_bond_angstrom": 2.087, "share_of_its_oxygens_on_Si": 0.89, "share_of_its_oxygens_on_Hf": 0.11}, "Sc": {"effective_coordination_number": 5.16, "oxygen_bond_angstrom": 2.104, "share_of_its_oxygens_on_Si": 0.39, "share_of_its_oxygens_on_Hf": 0.61}}, "Si_O_Si_bridges": 42, "oxygens_on_one_Si": 12, "O_O_bonds": 0}, "structure_from_the_learned_potentials": {"cell_angstrom": [10.5, 10.5, 29.0], "elements": "O Si Si Si O O O Si O O O Si Si O Si O Si Si Si O Si O O Si O O O Si Si O O O O O Si O O Si O O Si O O O O Si O O Si O O O O Si O Si O O O Si Si O O Si O O O O O O O O O O O O O O O Hf O O O Hf O O O Hf O O Hf O Hf O O O O Hf O O O Hf O O Hf O O Hf Hf Hf O O O Hf O Hf O O O O O Hf Hf Hf Hf O O O Hf Hf O O Hf O O O Hf Hf Hf O Hf O O O Sc In Sc O Sc Sc O In O O O O O O Sc O O O O Sc", "tags": "00111100000110111001000110100110001110100111110011010100111110001101111012212111111212121221211121122221122121122121221212122111122212221121222111111111111111111111", "positions_angstrom": [[3.377, 3.662, 5.986], [4.443, 4.417, 6.97], [7.33, 6.77, 9.051], [1.392, 10.156, 14.601], [6.368, 10.308, 13.544], [6.931, 6.972, 17.898], [4.053, 10.207, 8.434], [3.452, 9.07, 7.431], [10.32, 10.194, 5.799], [0.429, 7.787, 7.082], [9.6, 4.135, 7.297], [1.173, 7.296, 14.574], [3.906, 0.123, 10.028], [0.727, 4.237, 5.342], [4.71, 2.954, 14.017], [3.854, 1.744, 9.942], [9.514, 8.596, 10.111], [1.226, 7.245, 8.431], [0.24, 4.218, 8.416], [8.143, 8.314, 15.202], [5.361, 7.169, 6.914], [0.87, 9.965, 8.254], [9.397, 2.346, 5.308], [10.386, 2.196, 13.631], [0.743, 1.404, 10.039], [4.699, 8.564, 6.527], [6.74, 1.802, 11.861], [9.644, 3.925, 5.71], [10.428, 0.563, 8.929], [2.72, 9.555, 13.831], [9.338, 10.182, 9.701], [4.219, 6.012, 6.847], [7.773, 5.666, 7.941], [6.551, 6.678, 5.922], [0.779, 2.868, 10.701], [4.591, 4.132, 10.99], [10.198, 3.75, 9.853], [0.819, 9.331, 6.754], [4.48, 1.64, 13.115], [2.749, 7.837, 8.269], [1.814, 3.294, 6.188], [8.475, 7.886, 9.09], [0.457, 2.833, 12.254], [2.691, 7.076, 15.079], [6.382, 3.2, 14.075], [4.221, 5.253, 12.098], [6.019, 4.172, 6.577], [0.948, 5.666, 8.527], [5.675, 0.689, 12.396], [5.145, 10.367, 11.102], [9.992, 1.498, 7.676], [1.838, 4.853, 16.511], [1.41, 1.772, 5.778], [3.681, 3.335, 9.903], [2.364, 9.515, 6.303], [7.235, 5.285, 6.432], [5.623, 5.845, 12.619], [2.182, 3.622, 10.446], [0.502, 7.89, 9.797], [7.474, 2.848, 12.833], [7.159, 5.729, 12.118], [4.112, 3.984, 8.494], [5.928, 7.349, 8.442], [10.37, 1.303, 6.094], [7.206, 6.253, 10.586], [8.763, 2.176, 13.494], [1.483, 3.366, 7.786], [0.291, 3.099, 14.858], [2.676, 9.818, 10.667], [7.744, 4.211, 12.048], [3.234, 6.419, 11.724], [8.346, 4.826, 5.315], [3.31, 1.491, 18.087], [3.37, 5.422, 21.874], [10.369, 0.171, 21.871], [10.467, 1.532, 17.974], [6.869, 7.95, 21.684], [6.544, 4.406, 18.433], [10.263, 4.262, 17.965], [3.368, 8.235, 19.541], [5.16, 6.845, 20.008], [1.557, 1.491, 19.998], [8.666, 9.326, 19.655], [10.37, 3.948, 23.26], [1.661, 9.333, 19.643], [8.618, 2.655, 23.631], [8.564, 6.833, 20.031], [1.62, 1.285, 22.154], [8.627, 4.008, 19.842], [5.119, 7.907, 23.639], [3.37, 3.947, 23.256], [0.489, 8.8, 14.907], [5.121, 1.284, 22.154], [8.335, 0.517, 16.103], [1.679, 6.829, 20.06], [8.555, 1.476, 19.808], [3.368, 2.696, 21.67], [8.821, 0.21, 17.995], [5.135, 1.775, 19.974], [1.623, 5.095, 23.69], [3.37, 0.169, 21.868], [8.62, 6.54, 22.171], [1.619, 2.654, 23.624], [5.327, 5.438, 16.209], [1.594, 5.51, 18.418], [8.62, 10.351, 23.688], [10.37, 5.424, 21.878], [6.939, 8.302, 19.498], [10.369, 9.204, 23.266], [1.607, 0.222, 18.095], [5.13, 9.407, 19.693], [5.12, 2.653, 23.626], [10.362, 2.7, 21.673], [6.856, 9.88, 15.444], [5.12, 5.094, 23.689], [10.376, 8.165, 19.513], [10.361, 7.951, 21.685], [8.617, 7.908, 23.646], [10.475, 6.319, 15.006], [6.868, 2.698, 21.671], [6.891, 9.732, 17.875], [8.619, 1.288, 22.156], [6.992, 2.8, 19.581], [5.122, 6.536, 22.167], [6.871, 3.947, 23.259], [3.459, 9.442, 17.795], [6.563, 1.958, 17.755], [8.087, 4.872, 16.26], [5.09, 0.356, 18.148], [3.37, 9.203, 23.263], [6.872, 5.423, 21.876], [1.621, 10.35, 23.685], [10.332, 2.875, 19.5], [5.119, 10.35, 23.686], [1.617, 7.908, 23.638], [8.622, 5.096, 23.692], [5.108, 5.851, 18.248], [3.215, 2.758, 19.606], [6.87, 9.202, 23.265], [1.538, 4.011, 19.766], [1.62, 6.537, 22.168], [6.871, 0.17, 21.871], [3.367, 7.948, 21.682], [10.412, 9.485, 17.854], [3.795, 9.096, 15.741], [2.474, 8.316, 11.953], [7.007, 6.726, 15.588], [3.815, 4.29, 13.457], [10.265, 4.576, 15.953], [3.431, 5.108, 15.478], [3.299, 6.835, 18.015], [9.307, 7.889, 13.519], [1.962, 0.1, 16.031], [10.417, 6.704, 18.143], [3.811, 4.37, 18.629], [4.396, 3.122, 15.577], [5.059, 0.159, 16.111], [9.123, 8.515, 11.638], [8.572, 5.511, 18.456], [7.857, 6.419, 13.398], [0.482, 0.683, 13.761], [5.542, 8.148, 15.552], [0.946, 7.354, 12.947], [6.425, 3.585, 16.428]]}, "structure_after_r2SCAN": {"cell_angstrom": [10.5, 10.5, 29.0], "elements": "O Si Si Si O O O Si O O O Si Si O Si O Si Si Si O Si O O Si O O O Si Si O O O O O Si O O Si O O Si O O O O Si O O Si O O O O Si O Si O O O Si Si O O Si O O O O O O O O O O O O O O O Hf O O O Hf O O O Hf O O Hf O Hf O O O O Hf O O O Hf O O Hf O O Hf Hf Hf O O O Hf O Hf O O O O O Hf Hf Hf Hf O O O Hf Hf O O Hf O O O Hf Hf Hf O Hf O O O Sc In Sc O Sc Sc O In O O O O O O Sc O O O O Sc", "tags": "00111100000110111001000110100110001110100111110011010100111110001101111012212111111212121221211121122221122121122121221212122111122212221121222111111111111111111111", "positions_angstrom": [[3.377, 3.662, 5.986], [4.443, 4.417, 6.97], [7.332, 6.774, 9.036], [1.398, 9.991, 14.407], [6.414, 10.184, 13.384], [6.917, 6.898, 17.659], [4.053, 10.207, 8.434], [3.452, 9.07, 7.431], [10.32, 10.194, 5.799], [0.429, 7.787, 7.082], [9.6, 4.135, 7.297], [1.25, 7.09, 14.324], [3.871, 0.1, 10.006], [0.727, 4.237, 5.342], [4.742, 2.812, 13.863], [3.905, 1.716, 9.942], [9.514, 8.605, 10.097], [1.226, 7.245, 8.431], [0.24, 4.218, 8.416], [8.156, 8.181, 15.065], [5.361, 7.169, 6.914], [0.87, 9.965, 8.254], [9.397, 2.346, 5.308], [10.362, 1.985, 13.501], [0.762, 1.407, 10.015], [4.699, 8.564, 6.527], [6.701, 1.67, 11.649], [9.644, 3.925, 5.71], [10.428, 0.563, 8.929], [2.748, 9.416, 13.658], [9.327, 10.186, 9.685], [4.219, 6.012, 6.847], [7.773, 5.666, 7.941], [6.551, 6.678, 5.922], [0.834, 2.858, 10.699], [4.714, 4.064, 10.94], [10.246, 3.754, 9.872], [0.819, 9.331, 6.754], [4.487, 1.493, 12.985], [2.749, 7.837, 8.269], [1.814, 3.294, 6.188], [8.493, 7.872, 9.078], [0.557, 2.778, 12.262], [2.758, 6.856, 14.827], [6.41, 3.05, 13.877], [4.312, 5.176, 12.043], [6.019, 4.172, 6.577], [0.948, 5.666, 8.527], [5.684, 0.553, 12.264], [5.103, 10.201, 11.022], [9.992, 1.498, 7.676], [1.801, 4.712, 16.3], [1.41, 1.772, 5.778], [3.735, 3.302, 9.894], [2.364, 9.515, 6.303], [7.235, 5.285, 6.432], [5.713, 5.697, 12.65], [2.248, 3.602, 10.461], [0.514, 7.897, 9.796], [7.476, 2.692, 12.612], [7.214, 5.595, 12.033], [4.112, 3.984, 8.494], [5.928, 7.349, 8.442], [10.37, 1.303, 6.094], [7.191, 6.215, 10.548], [8.766, 1.972, 13.204], [1.483, 3.366, 7.786], [0.148, 2.779, 14.837], [2.597, 9.852, 10.623], [7.763, 4.075, 11.867], [3.394, 6.375, 11.611], [8.346, 4.826, 5.315], [3.3, 1.434, 17.843], [3.351, 5.415, 21.624], [10.349, 0.164, 21.621], [10.44, 1.5, 17.749], [6.849, 7.943, 21.434], [6.519, 4.342, 18.214], [10.235, 4.234, 17.754], [3.349, 8.184, 19.285], [5.136, 6.803, 19.757], [1.546, 1.468, 19.75], [8.64, 9.295, 19.408], [10.35, 3.941, 23.009], [1.648, 9.301, 19.399], [8.598, 2.648, 23.381], [8.546, 6.807, 19.783], [1.6, 1.278, 21.903], [8.606, 3.972, 19.61], [5.099, 7.9, 23.389], [3.351, 3.94, 23.006], [0.577, 8.586, 14.748], [5.102, 1.277, 21.903], [8.349, 0.437, 15.861], [1.667, 6.799, 19.806], [8.552, 1.443, 19.598], [3.348, 2.689, 21.42], [8.801, 0.184, 17.765], [5.117, 1.743, 19.724], [1.604, 5.088, 23.44], [3.35, 0.162, 21.618], [8.6, 6.533, 21.921], [1.599, 2.647, 23.374], [5.347, 5.323, 15.987], [1.564, 5.472, 18.171], [8.6, 10.344, 23.437], [10.351, 5.417, 21.628], [6.925, 8.252, 19.246], [10.349, 9.197, 23.016], [1.582, 0.187, 17.858], [5.117, 9.369, 19.453], [5.1, 2.646, 23.375], [10.342, 2.693, 21.422], [6.879, 9.747, 15.288], [5.1, 5.087, 23.439], [10.357, 8.139, 19.257], [10.341, 7.944, 21.434], [8.597, 7.901, 23.396], [10.533, 6.12, 14.727], [6.849, 2.691, 21.421], [6.875, 9.652, 17.618], [8.599, 1.28, 21.906], [6.986, 2.749, 19.352], [5.102, 6.529, 21.917], [6.851, 3.94, 23.009], [3.449, 9.38, 17.565], [6.622, 1.864, 17.534], [8.089, 4.771, 16.045], [5.067, 0.296, 17.907], [3.35, 9.196, 23.012], [6.852, 5.416, 21.626], [1.601, 10.343, 23.434], [10.319, 2.844, 19.268], [5.099, 10.342, 23.435], [1.597, 7.901, 23.388], [8.602, 5.089, 23.441], [5.103, 5.803, 18.0], [3.206, 2.72, 19.347], [6.85, 9.195, 23.015], [1.535, 3.979, 19.515], [1.6, 6.53, 21.917], [6.851, 0.162, 21.621], [3.348, 7.94, 21.432], [10.388, 9.454, 17.618], [3.813, 8.976, 15.531], [2.498, 8.221, 11.751], [6.985, 6.589, 15.322], [3.837, 4.157, 13.331], [10.243, 4.42, 15.74], [3.441, 4.926, 15.338], [3.288, 6.775, 17.747], [9.371, 7.761, 13.428], [1.928, 0.024, 15.815], [10.405, 6.677, 17.893], [3.809, 4.308, 18.345], [4.448, 2.971, 15.426], [5.056, 0.053, 15.88], [9.118, 8.531, 11.62], [8.545, 5.463, 18.222], [7.977, 6.245, 13.286], [0.442, 0.457, 13.543], [5.538, 8.022, 15.344], [1.003, 7.212, 12.712], [6.457, 3.498, 16.228]]}, "run_times": ["melt and quench of 2 cells with the learned potential PET-MAD, 64 runs (164 atoms): 2,433 to 5,319 s each on 4 vCPUs (AMD EPYC, Intel Xeon).", "r²SCAN relaxation, 126 runs (164 atoms): 102 to 1,076 s each on 16 vCPUs (AMD EPYC, Intel Xeon).", "HSE06 single point, 4 runs (164 atoms): 652 to 1,494 s each on 16 vCPUs (AMD EPYC, Intel Xeon)."]}